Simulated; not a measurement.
{"formula": "Ni2Rh3Pt8", "space_group": "P-1", "property": "magnetic ground state among collinear orders", "method": {"name": "r²SCAN", "program": "dft", "known_error": "On metals of V to Ni other than oxides and halides in our tests, it told rightly whether a magnet has a net moment or is an antiferromagnet in 82 of 96, made strong magnets' net moments 14% too large on average, and gave moments to 13 of 22 that have no magnetic order. Its competing phases and elements may have used any of our builds. Put on one zero, their energies agreed within 0.13 meV per atom in nine of ten, but about one magnetic run in fifty ended in another state."}, "notes": ["The moments are spins alone, and a site's is that within a sphere whose radius is about 0.4 of its atom's shortest bond.", "A label such as Rh1 counts that element's sites, in the structure's order.", "The values with spin–orbit coupling rest on a further run, with no atom moved and the spins started along c. All the others leave it out.", "Moments that are too large can reverse the polarisation's sign, as they do in iron.", "In our tests r²SCAN made most magnetic metals' net moments too large, a few by over half. A weak moment can be several times too large, and even a large one may not be real.", "The magnetic orders were compared without spin–orbit coupling, which is strong on Rh, and can change which is lowest."], "caution": "Some of these results are doubtful; see the notes after them.", "structure": {"cell": {"a": 4.725, "b": 6.114, "c": 7.216, "alpha": 94.73, "beta": 109, "gamma": 104.94}, "sites": [["Ni", "2i", 0.3861, 0.7697, 0.924], ["Rh", "1a", 0, 0, 0], ["Rh", "2i", 0.309, 0.6143, 0.5417], ["Pt", "2i", 0.0726, 0.158, 0.3818], ["Pt", "2i", 0.1571, 0.309, 0.773], ["Pt", "2i", 0.2327, 0.4595, 0.1523], ["Pt", "2i", 0.4577, 0.9281, 0.2962]], "relaxed_in": "r²SCAN", "starting_structure": "a calculated one from the Alexandria database"}, "values": {"magnetic_order": "ferromagnetic", "kind_of_order_is_decided_in_this_method": true, "net_moment_μB_per_formula_unit": 6.76, "magnetisation_T": 0.42, "site_moments_μB": {"Ni": 1.14, "Rh1": 0.75, "Rh2": 0.75, "Pt1": 0.3, "Pt2": 0.34, "Pt3": 0.32, "Pt4": 0.31}, "spin_polarisation_at_fermi_level_percent": -12, "with_spin_orbit": {"sizes_of_spin_moments_μB": {"Ni": 1.1, "Rh": 0.69, "Pt": 0.27}, "net_spin_moment_μB_per_formula_unit": 6.2}, "without_it_on_the_same_k_points": {"sizes_of_spin_moments_μB": {"Ni": 1.14, "Rh": 0.76, "Pt": 0.32}, "net_spin_moment_μB_per_formula_unit": 6.81}, "list_of_orders": [{"order": "parallel spins", "energy_meV_per_magnetic_atom": 0}, {"order": "spins opposed in none of the Ni–Rh1 pairs at 2.73 Å, none of the Ni–Ni pairs at 2.73 Å, none at 3.86 Å and 1/3 at 6.12 Å (0.6 μB on only 1/3 of the Rh)", "energy_meV_per_magnetic_atom": 14.5}, {"order": "spins opposed in none of the Ni–Rh1 pairs at 2.73 Å, none of the Rh2–Rh2 pairs at 2.73 Å, none of the Ni–Ni pairs at 2.73 Å, all at 3.86 Å and 2/3 at 6.12 Å (0.3 μB on Rh)", "energy_meV_per_magnetic_atom": 18.0}]}, "ground_state": {"method": "r²SCAN", "program": "dft", "energy_above_hull_meV_per_atom": 29}, "notes_on_the_results": {"notes": ["By their coarse meshes of k-points, the list's energies can be several meV off.", "The polarisation is averaged over about 0.1 eV, and is negative since it favours the minority spin.", "This is the lowest state found from 34 collinear starts. The list's distances and energies, per Ni or Rh atom, are from rougher runs with fewer k-points, on the structure relaxed from parallel spins. With the two compared states relaxed and with the full k-points, the best other state lies 12.5 meV per Ni or Rh atom higher. The list leaves out further states, from +18.8 up."]}}